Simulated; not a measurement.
{"formula": "SrCa3Zn2", "space_group": "P4mm", "property": "optical response and colour of a metal", "method": {"name": "r²SCAN", "program": "dft", "known_error": "In our tests on 21 metals, its reflectance near 633 nm missed the measured one by 4 percentage points in the median, but by 19 to 28 in copper, TiN and AuAl₂, and in an earlier test by 38 in VN."}, "notes": ["The spectrum is that of independent particles, without local fields or spin–orbit coupling. The free electrons' damping isn't calculated, but taken as 0.1 eV. The transitions between bands are smeared by 0.1 eV, and their lifetimes, which would smooth peaks and dips, are left out.", "A reflectance is a flat surface's at normal incidence, and the colour is that of its mirror reflection in daylight. They and ε are means over polarisations. The film is free-standing and has that mean ε, and the sunlight is AM1.5G. The sphere is far smaller than the wavelength, and a value for a range is a mean over photon energy.", "The lowest plasmon is taken as the first energy at which ε₁ rises through zero with an ε₂ under 2, or under 5 if that zero is sharp. The strongest peak of energy loss can lie far higher. Over 8 eV ε₁ often grazes zero, so the plasmon can be many eV wide, and another zero could have counted. Its energy hasn't been tested against measurement."], "structure": {"cell": {"a": 3.774, "c": 13.443}, "sites": [["Sr", "1a", 0, 0, 0], ["Ca", "1a", 0, 0, 0.2724], ["Ca", "1b", 0.5, 0.5, 0.4947], ["Ca", "1b", 0.5, 0.5, 0.7551], ["Zn", "1a", 0, 0, 0.625], ["Zn", "1b", 0.5, 0.5, 0.1479]], "relaxed_in": "r²SCAN", "starting_structure": "a calculated one from the Open Quantum Materials Database"}, "values": {"unscreened_plasma_energy_of_free_electrons_eV": 4.12, "least_unscreened_plasma_energy_over_polarisations_eV": 4.0, "polarisation_of_plasmon_and_onset": "none, as they are those of the mean ε", "lowest_plasmon_eV": 9.56, "interband_onset_eV": null, "reflectance_percent": {"450 nm": 51, "550 nm": 74, "633 nm": 76, "650 nm": 76}, "permittivity_at_633_nm": {"ε1": -11, "ε2": 6.7}, "interband_ε2": {"0.5 eV": 60, "0.75 eV": 30, "1 eV": 18, "1.25 eV": 16, "1.5 eV": 16, "2 eV": 5.9, "3 eV": 3.0, "5 eV": 3.5}, "plasmonic_quality_−ε1/ε2_at_633_nm": 1.7, "colour_CIELAB": {"L*": 88, "a*": -4, "b*": 18, "C*": 18}, "sunlight_absorbed_by_an_opaque_piece_percent": 30, "daylight_through_a_10_nm_film_percent": 56, "width_of_hyperbolic_range_eV": 0.0, "absorption_of_a_small_sphere_in_water_um2_per_um3": {"400 to 700 nm": 54, "700 to 1350 nm": 5.9}, "mean_interband_ε2_from_800_to_2500_nm": 25}, "ground_state": {"method": "r²SCAN", "program": "dft", "energy_above_hull_meV_per_atom": 19, "magnetic_order": "none"}, "notes_on_the_results": {"notes": ["The free electrons' plasma energy is 4.12 eV (4.2 across c and 4.0 along c). With the transitions between bands, the lowest plasmon lies at 9.56 eV, where the mean ε₁ rises through zero and ε₂, with the free electrons' part, is 0.51.", "Up to 8 eV, the mean ε₂ of the transitions between bands has a local peak of 3.9 at 4.3 eV. It is already over 1 at 0.3 eV, the lowest energy that is looked at, so no onset is given. A clear window, in which it stays under 1 just above the plasmon, is looked for only where the plasmon lies under 5 eV.", "At 633 nm, depending on the polarisation, it reflects 77% across c and 74% along c, a contrast of 2 points by the unrounded values.", "Between 0.5 and 5 eV, a small sphere of it in water absorbs with its most prominent peak at 2.66 eV, where its cross-section for each volume is 86 μm² per μm³ and ε is −2.4 + 2.8i for the polarisation that absorbs most. By 5 eV that cross-section has risen further, to 103. The sphere's plasmon needs ε₁ near −3.5 and a small ε₂.", "From 3.98 eV to 4.42 eV, ε₁ is negative for one polarisation and positive for another, and that is the widest of several such stretches. But to count as hyperbolic it has to be larger in size than ε₂ in both, and no such range is 0.05 eV wide. Within that stretch it comes nearest at 4.21 eV, where ε is −0.67 + 3.9i across c and 0.64 + 3.8i along c."]}, "run_times": {"this_property": ["r²SCAN single point with independent-particle optics (6 atoms, 324 k-points, 162-point k-mesh for the optics, 106 bands, k·p interpolation between the k-points): 70 s on 4 vCPUs (AMD EPYC)."]}}